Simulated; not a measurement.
{"formula": "CrTiAsO6", "space_group": "P-31c", "property": "band gap", "method": {"name": "HSE06, without phonons or spin–orbit coupling", "program": "dft", "known_error": "In our tests on 44 magnetic insulators of 3d metals, HSE06 missed the measured gap, mostly an edge of absorption, by 0.7 eV on average, and was usually too wide."}, "notes": ["Whether the gap is direct is judged in the zone of the magnetic cell, which is twice as large as the crystal's primitive cell and folds its bands.", "Excitations within a partly filled d shell can absorb light far below this gap.", "The remaining notes are on the crystal's structure and ground state.", "r²SCAN+U can choose the wrong magnetic order, or give one to a crystal that really has none."], "values": {"band_gap_eV": 3.84, "gap_type": "direct", "least_direct_gap_eV": 3.84, "sizes_of_the_largest_moments_within_atomic_spheres_μB": {"Cr": 2.52}}, "structure": {"cell": {"a": 4.88, "c": 8.569}, "sites": [["Cr", "2b", 0, 0, 0], ["Ti", "2c", "1/3", "2/3", 0.25], ["As", "2d", "2/3", "1/3", 0.25], ["O", "12i", 0.0183, 0.3558, 0.6316]], "relaxed_in": "r²SCAN+U (U = 1 eV on Cr and 1.4 eV on Ti)", "starting_structure": "a calculated one from the Alexandria database"}, "ground_state": {"method": "r²SCAN+U", "program": "dft", "energy_above_hull_meV_per_atom": 84, "band_gap_eV": 2.54, "magnetic_order": "antiferromagnetic"}, "run_times": {"this_property": ["HSE06 single point with band energies (36 atoms, 24 k-points, bands at 6 k-points, spin-polarised): 2.2 min on 16 vCPUs (AMD EPYC)."]}}